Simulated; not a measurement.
{"formula": "SrCu6Sn6", "space_group": "Immm", "property": "plasma frequency and Fermi velocity", "method": {"name": "r²SCAN", "program": "The DFT code and BoltzTraP2 26.3.1", "known_error": "In our tests on 28 metals, its plasma frequencies missed the measured ones by 13% in the median and were mostly too high, most of all in the magnets Fe and FeSn, at 1.7 and 2.6 times the measured."}, "notes": ["BoltzTraP2 interpolated the bands from 2702 irreducible k-points. The sums over the Fermi surface are at 300 K, without spin–orbit coupling. The plasma frequency is Drude's, unscreened. All electrons are taken to have one mean free path λ, which isn't calculated. Correlations that make electrons heavier are left out.", "The remaining notes are on the crystal's structure and ground state.", "r²SCAN puts grey tin, the reference for Sn, about 0.1 eV per atom too far below white tin, the metal (against the real difference in Mehl et al., arXiv:2010.07168). So a metal's formation energy can be about 0.1 eV too high for each Sn atom, as our fit to measured intermetallics also finds, with a wide scatter. That changes its energy above the hull only where elemental Sn is a competing phase."], "structure": {"cell": {"a": 5.618, "b": 9.035, "c": 9.673}, "sites": [["Sr", "2a", 0, 0, 0], ["Cu", "4h", 0, 0.252, 0.5], ["Cu", "8k", 0.25, 0.25, 0.25], ["Sn", "4g", 0, 0.3413, 0], ["Sn", "4i", 0, 0, 0.3389], ["Sn", "4j", 0.5, 0, 0.1721]], "relaxed_in": "r²SCAN", "starting_structure": "a calculated one from the Alexandria database"}, "values": {"plasma_frequency_eV": 4.83, "rms_fermi_velocity_1e5_m_per_s": 7.5, "resistivity_times_mean_free_path_1e-16_ohm_m2": 16.8, "lowest_plasma_frequency_eV": 4.06, "highest_plasma_frequency_eV": 5.18, "resistivity_times_mean_free_path_along_best_axis_1e-16_ohm_m2": 14.4, "resistivity_times_mean_free_path_along_worst_axis_1e-16_ohm_m2": 23.8}, "ground_state": {"method": "r²SCAN", "program": "dft", "energy_above_hull_meV_per_atom": 137, "magnetic_order": "none"}, "notes_on_the_results": {"notes": ["The plasma frequency is 5.18 eV along c, 5.17 along a and 4.06 along b, with a root mean square of 4.83. On their own k-mesh, these sums have 0.30 states per eV and atom at the Fermi level.", "The resistivity times λ is 14.4 × 10⁻¹⁶ Ω m² along a, 14.8 along c and 23.8 along b, with a harmonic mean of 16.8."]}, "run_times": {"this_property": ["r²SCAN single point with band energies, 12 runs (13 atoms, 180 k-points): from 20 s (bands at 59 k-points) to 93 s (bands at 320 k-points) on 16 vCPUs (Intel Xeon), summing to 11 min.", "BoltzTraP2, band interpolation and Boltzmann transport, 5 runs (13 atoms, 6 bands): from 6 s (59 irreducible k-points) to 55 s (2,702 irreducible k-points) on 4 vCPUs (AMD EPYC), summing to 93 s.", "Together these used 2.9 vCPU-hours."]}}